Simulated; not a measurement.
{"material": "amorphous SiO₂/largely crystalline HfO₂ with an oxide layer of 75% P and 25% Ga", "family": "dipole layers between amorphous silica and largely crystalline hafnia", "design": {"dopant": "P", "codopant": "Ga", "share": 25}, "added_cations_1e14_per_cm2": {"Ga": 1.81, "P": 5.44}, "method": "Learned potentials made this structure. NEP89 quenched the two films, and PET-MAD relaxed them, and then, with every mass set to 25 u, melted the middle of the stack at 5000 K, held it at 3200 K for 4.5 ps, cooled it to 1400 K in 9 ps and then to 100 K, and relaxed it. r²SCAN at 500 eV (PAW, Γ point, dipole correction) then relaxed it for up to 12 steps, towards 0.12 eV/Å. Atoms tagged 0 stayed where the potentials put them, and those tagged 2 moved as one body. The undoped stacks' and crystalline oxides' values were calculated beforehand in the DFT code, with the same PAW files. A threshold shift is the vacuum step of a blank, which is the same stack with a layer of HfO₂, less this stack's. In trials with P alone, no chain of bonds joined the silica to the hafnia in 3 of 16 cells. The shift of such a cell is that of two separate faces with the oxide between them, and not of a bonded gate stack.", "check_against_measurements": "This method missed its check: for six elements, differences between mean shifts were 0.32 V off, where 0.25 was allowed and predicting no change gives 0.44. That supports a large change's direction, and not its size. The other quantities are unchecked. No measured shift was compared for Ga. No measured shift was compared for P.", "limits": "There is no silicon channel, gate metal or fixed charge, and the layer was put at the interface by hand. The potentials have no explicit long-range electrostatics. PET-MAD's energies favour large dipoles more than r²SCAN's do, so it probably exaggerates differences between layers. The slab's free faces can set its gap. The melt's height is fixed by an assumed volume for each oxide, which the added thickness mostly repeats.", "note": "This is one small glass. Its step scatters from glass to glass by 0.6 to 1.2 V, depending on the layer, so only the mean of many is a prediction. A state's shares are as the DFT code divides it among the atoms, and another division would give other shares.", "zero_of_the_shifts": "The blank only adds HfO₂ to HfO₂, which should shift nothing, yet its vacuum step lies 0.26 ± 0.05 V from that of the stack with no layer, for an unknown cause. So the zero of these shifts is unsure by about that much, and those from the blank were mostly more negative than the measured ones.", "threshold_shift_of_all_cells_V": {"mean": -0.287, "standard_error": 0.1, "cells": 124, "mean_from_the_stack_with_no_layer": -0.021}, "r2SCAN": {"vacuum_step_hafnia_less_silica_eV": -0.642, "slab_gap_eV": 4.288, "highest_filled_state_shares": {"O": 0.94, "Si": 0.0, "Hf": 0.06, "P": 0.0, "Ga": 0.0}, "lowest_empty_state_shares": {"O": 0.39, "Si": 0.0, "Hf": 0.6, "P": 0.0, "Ga": 0.01}, "threshold_shift_V": -1.06, "largest_force_left_eV_per_angstrom": 0.103, "dopants": {"Ga": {"effective_coordination_number": 3.99, "oxygen_bond_angstrom": 1.837, "share_of_its_oxygens_on_Si": 0.12, "share_of_its_oxygens_on_Hf": 0.38}, "P": {"effective_coordination_number": 3.91, "oxygen_bond_angstrom": 1.534, "share_of_its_oxygens_on_Si": 0.18, "share_of_its_oxygens_on_Hf": 0.45}}, "Si_O_Si_bridges": 44, "oxygens_on_one_Si": 8, "O_O_bonds": 0}, "structure_from_the_learned_potentials": {"cell_angstrom": [10.5, 10.5, 30.0], "elements": "O O O O O Si Si Si Si O Si Si O O O O O O O O Si Si O O Si Si O O O O Si O O Si Si O O Si O O Si Si Si Si O Si O O O O O O Si Si O O O Si O O O O O Si O O O O O Si O O Hf O Hf Hf Hf Hf O O O O O O O O O O O Hf O O O O O O O O O O O O O O Hf Hf Hf O O O O O Hf Hf Hf O O O O O Hf Hf Hf Hf Hf Hf O Hf O Hf Hf O O O O O Hf Hf O O Hf O O O O O P O O O Ga O P O O O P O O O P P O O Ga O O O P O", "tags": "01101001111001001110010101100011110000111111101110000111000000000011100122111121112121122122212112121221121221212121121212212222112211112122211211111111111111111111111111", "positions_angstrom": [[1.5, 6.109, 8.73], [2.019, 0.652, 15.473], [0.362, 0.1, 11.408], [9.453, 1.032, 5.403], [0.13, 4.339, 14.599], [4.208, 8.184, 6.408], [9.647, 2.476, 6.198], [9.391, 5.252, 14.151], [0.857, 9.108, 11.192], [4.406, 10.384, 11.363], [6.952, 4.389, 9.65], [3.072, 6.487, 8.596], [7.533, 4.379, 8.099], [8.134, 5.096, 15.193], [8.498, 3.562, 5.784], [2.8, 2.696, 7.722], [2.443, 1.564, 10.08], [0.246, 2.747, 10.475], [9.808, 6.8, 14.296], [9.347, 2.106, 7.761], [7.524, 4.675, 6.513], [1.25, 4.667, 15.774], [7.769, 8.031, 7.842], [2.802, 4.055, 10.826], [6.704, 9.218, 7.872], [0.184, 6.976, 9.1], [8.975, 5.04, 12.581], [3.265, 4.152, 5.638], [8.193, 6.123, 6.128], [9.105, 8.671, 5.602], [1.834, 2.806, 10.942], [9.652, 8.477, 16.623], [8.923, 0.709, 9.9], [7.956, 1.656, 10.818], [9.963, 10.041, 5.914], [0.976, 9.902, 5.395], [5.645, 8.907, 6.686], [2.952, 1.328, 8.587], [6.507, 0.963, 10.778], [1.379, 2.227, 12.453], [9.56, 8.018, 13.292], [8.686, 6.1, 11.347], [10.492, 1.648, 11.717], [4.166, 4.994, 10.846], [9.859, 6.13, 10.213], [2.338, 2.895, 6.165], [8.914, 1.714, 12.161], [3.714, 6.387, 10.102], [7.377, 5.715, 10.497], [3.351, 7.867, 7.761], [0.69, 3.065, 6.033], [9.98, 10.101, 7.536], [4.397, 5.188, 6.276], [5.353, 0.1, 10.035], [5.939, 9.256, 9.336], [4.573, 5.158, 12.381], [5.934, 4.643, 6.073], [2.359, 10.478, 6.01], [3.961, 5.355, 7.844], [3.424, 9.337, 5.588], [2.252, 0.192, 7.642], [2.692, 1.472, 5.415], [4.458, 0.77, 8.85], [8.807, 7.499, 6.735], [10.143, 7.243, 7.598], [4.354, 6.725, 5.661], [0.402, 8.43, 9.807], [7.737, 3.147, 10.307], [5.353, 4.269, 9.94], [9.003, 0.622, 8.318], [7.481, 0.161, 7.888], [2.484, 8.957, 11.108], [4.012, 4.964, 24.176], [5.162, 3.213, 24.601], [8.267, 8.526, 20.513], [4.537, 5.028, 14.369], [0.746, 3.493, 19.102], [10.473, 7.101, 17.99], [10.412, 3.223, 24.605], [1.366, 8.175, 18.826], [0.76, 5.953, 16.59], [1.515, 2.982, 20.909], [2.72, 3.221, 24.552], [2.367, 4.633, 18.993], [5.483, 4.965, 22.787], [6.65, 3.008, 20.808], [8.715, 7.2, 19.014], [5.482, 8.466, 22.785], [10.409, 10.222, 24.6], [5.692, 10.337, 19.038], [7.967, 10.22, 24.55], [8.009, 8.47, 22.593], [5.484, 1.468, 22.782], [3.279, 8.937, 15.386], [2.718, 10.218, 24.548], [1.926, 1.669, 18.638], [5.247, 4.541, 19.371], [2.762, 1.473, 22.593], [4.106, 3.282, 21.084], [2.76, 8.472, 22.588], [5.275, 6.753, 14.78], [5.16, 10.217, 24.598], [5.157, 6.715, 24.6], [5.905, 4.317, 15.862], [5.233, 8.337, 15.963], [1.348, 10.223, 23.075], [2.568, 8.459, 20.357], [8.011, 4.969, 22.595], [10.408, 6.719, 24.601], [1.651, 10.263, 20.974], [7.966, 6.723, 24.551], [5.25, 10.025, 17.206], [6.601, 3.217, 23.075], [8.354, 1.331, 20.454], [1.351, 3.223, 23.077], [4.872, 7.203, 17.445], [6.971, 6.486, 20.828], [8.012, 1.472, 22.594], [9.359, 10.169, 20.262], [7.97, 3.22, 24.552], [3.244, 5.278, 20.551], [4.01, 8.466, 24.173], [9.261, 8.47, 24.178], [8.815, 5.495, 20.515], [6.597, 6.717, 23.076], [9.264, 4.969, 24.179], [2.716, 6.722, 24.544], [4.016, 1.466, 24.176], [10.263, 5.262, 19.05], [2.825, 1.329, 20.464], [6.599, 10.218, 23.075], [0.232, 8.472, 22.788], [3.917, 10.055, 19.966], [7.271, 8.724, 15.812], [1.823, 6.656, 21.02], [6.839, 10.342, 20.959], [9.264, 1.472, 24.18], [5.964, 6.633, 18.942], [0.234, 1.476, 22.789], [2.761, 4.967, 22.591], [1.346, 6.721, 23.072], [8.048, 3.31, 16.902], [7.374, 1.091, 18.632], [0.232, 4.971, 22.786], [8.528, 7.552, 12.109], [9.399, 3.02, 20.062], [5.29, 3.184, 20.098], [7.252, 5.558, 17.571], [4.871, 1.916, 19.322], [1.176, 3.348, 16.805], [7.611, 1.518, 16.872], [2.713, 4.837, 15.122], [8.68, 9.289, 15.786], [6.383, 1.616, 15.524], [2.679, 10.158, 13.232], [0.443, 8.314, 12.53], [4.934, 1.917, 15.234], [9.125, 9.27, 14.249], [4.363, 8.285, 12.773], [8.77, 0.272, 16.18], [3.585, 9.327, 12.134], [3.039, 10.276, 14.766], [4.104, 2.212, 16.492], [4.203, 6.996, 20.067], [2.333, 1.904, 16.861], [9.571, 6.972, 21.319], [6.59, 8.54, 19.2], [4.691, 2.876, 14.106], [7.291, 4.566, 16.412], [4.445, 0.481, 14.681]]}, "structure_after_r2SCAN": {"cell_angstrom": [10.5, 10.5, 30.0], "elements": "O O O O O Si Si Si Si O Si Si O O O O O O O O Si Si O O Si Si O O O O Si O O Si Si O O Si O O Si Si Si Si O Si O O O O O O Si Si O O O Si O O O O O Si O O O O O Si O O Hf O Hf Hf Hf Hf O O O O O O O O O O O Hf O O O O O O O O O O O O O O Hf Hf Hf O O O O O Hf Hf Hf O O O O O Hf Hf Hf Hf Hf Hf O Hf O Hf Hf O O O O O Hf Hf O O Hf O O O O O P O O O Ga O P O O O P O O O P P O O Ga O O O P O", "tags": "01101001111001001110010101100011110000111111101110000111000000000011100122111121112121122122212112121221121221212121121212212222112211112122211211111111111111111111111111", "positions_angstrom": [[1.5, 6.109, 8.73], [2.209, 0.386, 15.349], [0.338, 0.009, 11.44], [9.453, 1.032, 5.403], [0.265, 4.075, 14.401], [4.208, 8.184, 6.408], [9.647, 2.476, 6.198], [9.544, 5.029, 13.989], [0.876, 9.051, 11.119], [4.43, 10.299, 11.338], [6.93, 4.324, 9.627], [3.072, 6.487, 8.596], [7.533, 4.379, 8.099], [8.285, 4.879, 15.009], [8.498, 3.562, 5.784], [2.8, 2.696, 7.722], [2.428, 1.518, 10.075], [0.236, 2.682, 10.476], [10.007, 6.564, 14.141], [9.347, 2.106, 7.761], [7.524, 4.675, 6.513], [1.417, 4.387, 15.548], [7.769, 8.031, 7.842], [2.777, 4.009, 10.793], [6.704, 9.218, 7.872], [0.164, 6.941, 9.082], [9.065, 4.859, 12.434], [3.265, 4.152, 5.638], [8.193, 6.123, 6.128], [9.105, 8.671, 5.602], [1.821, 2.752, 10.945], [9.939, 8.247, 16.462], [8.933, 0.678, 9.901], [7.957, 1.612, 10.826], [9.963, 10.041, 5.914], [0.976, 9.902, 5.395], [5.645, 8.907, 6.686], [2.952, 1.328, 8.587], [6.51, 0.919, 10.78], [1.382, 2.143, 12.439], [9.73, 7.809, 13.184], [8.702, 5.97, 11.28], [10.488, 1.572, 11.711], [4.168, 4.911, 10.77], [9.83, 6.026, 10.111], [2.338, 2.895, 6.165], [8.915, 1.667, 12.166], [3.719, 6.337, 10.09], [7.341, 5.634, 10.499], [3.351, 7.867, 7.761], [0.69, 3.065, 6.033], [9.98, 10.101, 7.536], [4.397, 5.188, 6.276], [5.356, 0.076, 10.022], [5.935, 9.233, 9.322], [4.674, 5.004, 12.268], [5.934, 4.643, 6.073], [2.359, 10.478, 6.01], [3.961, 5.355, 7.844], [3.424, 9.337, 5.588], [2.252, 0.192, 7.642], [2.692, 1.472, 5.415], [4.458, 0.77, 8.85], [8.807, 7.499, 6.735], [10.143, 7.243, 7.598], [4.354, 6.725, 5.661], [0.314, 8.406, 9.765], [7.727, 3.086, 10.274], [5.326, 4.18, 9.834], [9.003, 0.622, 8.318], [7.481, 0.161, 7.888], [2.493, 8.947, 10.889], [4.364, 4.688, 23.931], [5.514, 2.936, 24.356], [8.601, 8.27, 20.275], [4.711, 4.805, 14.228], [1.06, 3.233, 18.881], [10.796, 6.843, 17.785], [10.764, 2.946, 24.36], [1.723, 7.897, 18.58], [0.973, 5.693, 16.343], [1.861, 2.74, 20.673], [3.072, 2.944, 24.307], [2.696, 4.362, 18.734], [5.834, 4.688, 22.542], [6.971, 2.719, 20.562], [9.035, 6.922, 18.789], [5.833, 8.189, 22.54], [10.76, 9.945, 24.355], [6.017, 10.071, 18.816], [8.318, 9.944, 24.306], [8.36, 8.193, 22.348], [5.835, 1.191, 22.537], [3.531, 8.71, 15.239], [3.069, 9.941, 24.303], [2.224, 1.413, 18.421], [5.564, 4.274, 19.164], [3.113, 1.196, 22.348], [4.441, 2.997, 20.872], [3.111, 8.195, 22.343], [5.429, 6.551, 14.578], [5.511, 9.94, 24.352], [5.509, 6.438, 24.355], [6.075, 4.096, 15.71], [5.488, 8.097, 15.804], [1.699, 9.946, 22.83], [2.905, 8.181, 20.123], [8.362, 4.692, 22.35], [10.76, 6.442, 24.356], [1.991, 9.991, 20.729], [8.317, 6.446, 24.306], [5.6, 9.845, 16.954], [6.953, 2.94, 22.83], [8.673, 1.071, 20.209], [1.702, 2.946, 22.832], [5.13, 6.985, 17.281], [7.296, 6.241, 20.606], [8.364, 1.195, 22.349], [9.677, 9.911, 19.987], [8.321, 2.944, 24.307], [3.561, 4.986, 20.306], [4.362, 8.189, 23.928], [9.612, 8.193, 23.934], [9.148, 5.237, 20.284], [6.948, 6.44, 22.831], [9.615, 4.692, 23.934], [3.068, 6.445, 24.299], [4.367, 1.19, 23.931], [10.619, 5.017, 18.851], [3.153, 1.057, 20.229], [6.95, 9.941, 22.83], [0.583, 8.195, 22.544], [4.244, 9.788, 19.719], [7.545, 8.377, 15.664], [2.154, 6.374, 20.772], [7.176, 10.064, 20.716], [9.616, 1.195, 23.935], [6.266, 6.388, 18.753], [0.585, 1.199, 22.544], [3.113, 4.69, 22.346], [1.698, 6.444, 22.827], [8.219, 3.034, 16.662], [7.646, 0.87, 18.424], [0.583, 4.694, 22.542], [8.615, 7.405, 12.064], [9.728, 2.754, 19.834], [5.606, 2.909, 19.869], [7.501, 5.289, 17.395], [5.177, 1.658, 19.074], [1.372, 3.081, 16.589], [7.746, 1.25, 16.642], [2.874, 4.538, 14.885], [8.918, 9.027, 15.661], [6.591, 1.365, 15.224], [2.731, 9.884, 13.125], [0.594, 8.121, 12.398], [5.142, 1.688, 14.951], [9.348, 9.072, 14.128], [4.354, 8.015, 12.456], [8.945, 0.001, 16.065], [3.606, 9.15, 11.958], [3.217, 10.029, 14.616], [4.324, 1.999, 16.21], [4.53, 6.722, 19.869], [2.576, 1.676, 16.656], [9.903, 6.711, 21.08], [6.931, 8.286, 18.944], [4.934, 2.666, 13.832], [7.48, 4.311, 16.229], [4.593, 0.271, 14.401]]}, "run_times": ["melt and quench of 2 cells with the learned potential PET-MAD, 64 runs (170 atoms): 2,056 to 5,456 s each on 4 vCPUs (AMD EPYC, Intel Xeon).", "r²SCAN relaxation, 127 runs (170 atoms): 117 to 1,226 s each on 16 vCPUs (AMD EPYC, Intel Xeon).", "HSE06 single point, 4 runs (170 atoms): 515 to 1,251 s each on 16 vCPUs (AMD EPYC, Intel Xeon)."]}